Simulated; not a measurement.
{"formula": "F", "space_group": "Cmce", "property": "Bader charges", "method": {"name": "r²SCAN+rVV10, with Bader's analysis of the density", "program": "our DFT code", "known_error": "In our tests on over 100 crystals, our DFT code's and VASP's mean charges of an element differed by 0.01 e in the median, and by about 0.3 e at most, in perchlorates, where our DFT code's match a calculation with all the electrons."}, "notes": ["A Bader charge is not an oxidation state: in a salt it's usually smaller, and in an alloy it also counts how the atoms share the space.", "Our own script averages the atoms' charges, and gives any maximum of the density on a bond between two like atoms of a non-metal or metalloid to those atoms.", "The remaining notes are on the crystal's structure and ground state.", "In a crystal of molecules, the gap in r²SCAN+rVV10 was typically 35 to 45% narrower than by G₀W₀ in our tests."], "structure": {"cell": {"a": 4.928, "b": 3.247, "c": 6.503}, "sites": [["F", "8f", 0, 0.0958, 0.0965]], "relaxed_in": "r²SCAN+rVV10", "starting_structure": "a calculated one from the Materials Project"}, "values": {"mean_charges_e": {"F": 0.0}, "mean_basin_volumes_Å3": {"F": 13.0}}, "ground_state": {"method": "r²SCAN+rVV10", "program": "our DFT code", "energy_above_hull_meV_per_atom": 0, "magnetic_order": "none"}, "notes_on_the_results": {"notes": ["The remaining notes are on the crystal's structure and ground state.", "The crystal's relaxation began in space group C2/c with 4 atoms in the primitive cell, and ended within 0.03 Å of the higher symmetry of space group Cmce."]}, "run_times": {"this_property": ["Our DFT code, r²SCAN+rVV10 single point with Bader charges (4 atoms, 768 k-points): 8 s on 4 vCPUs (Intel Xeon)."]}}